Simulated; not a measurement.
{"material": "I4/mmm TiGa₃(112) on Cmcm ScGe(001)", "family": "joints between two conductors", "design": {"substrate": "ScGe", "film": "TiGa3", "fit": 1}, "method": "One abrupt interface between two stoichiometric slabs in vacuum, at 0 K, with the film strained to the substrate. Each crystal was relaxed beforehand in r²SCAN+rVV10 in VASP. The learned potential PET-MAD ranked its faces and endings, and with D3 chose the arrangement, and but for a ferromagnet set the film's thinning and inner displacements and each slab's far face, which DFT holds as they are. r²SCAN+rVV10 in our DFT code (PAW, 480 eV, dipole correction) relaxed up to 6 Å on each side of the interface, and the same atoms of each slab alone, for up to three pairs of endings. The values are those of the pair with the highest work of separation less what its two cuts cost in the potential.", "check_against_measurements": {"summary": "The works were compared with published values for 30 pairs. The 6 pairs of solid elements, whose values rest on estimated surface energies, were 0.27 J/m² off (root mean square), but the 24 of a metal on a carbide, nitride or boride, mostly measured as liquid drops and then raised by 28% (the median by which the solid metals' calculated surface energies exceed their liquids' measured surface tensions), were 1.3 J/m² too high on average, and their differences hardly beat predicting none (1.15 against 1.26 J/m²). The work functions of 41 faces, nearly all of elements, were 0.31 eV off, and 0.11 eV too low on average. Works between other compounds, and the distance, are unchecked. About a fifth of the library was added after this comparison: most of its magnets, ordered alloys and semimetals, every crystal of over 24 atoms, and those with Pr, Nd or a noble gas.", "properties": {"work of separation": {"bar": "missed, with an error in a change of 1.18 J/m², against a bar of 0.45 and 1.44 for predicting no change", "least_change_taken_as_resolved": "1.45 J/m²"}, "contact potential": {"bar": "missed, with an error in a change of 0.41 eV, against a bar of 0.30 and 0.82 for predicting no change", "least_change_taken_as_resolved": "0.45 eV"}}}, "warnings": ["Nothing tests whether the two crystals would react, or whether this interface could be grown. Other faces, endings or oxygen contents can give very different values."], "substrate": {"formula": "ScGe", "space_group": "Cmcm", "lattice_lengths_A": [4.009, 10.064, 3.758], "face": "(001)", "cells_in_the_ending": 1, "outer_planes_before_relaxing": "ScGe, ScGe at 1.9 Å", "bare_work_function_eV": 3.74}, "film": {"formula": "TiGa3", "space_group": "I4/mmm", "lattice_lengths_A": [3.751, 3.751, 8.709], "face": "(112)", "cells_in_the_ending": 1, "outer_planes_before_relaxing": "TiGa₃, TiGa₃ at 2.3 Å", "bare_work_function_eV": 4.15}, "fit": "3 cells of TiGa₃(112) on 4 of ScGe(001), with [1-10] along [1-10], in 80.7 Å² and 128 atoms; the film is strained by +2.7% and −3.1% in the plane and +0.5% along its normal", "values": {"work_of_separation_J_per_m2": 1.92, "shortest_distance_across_A": 2.54, "contact_potential_eV": 0.41}, "standard_errors": {}, "definitions": {"work_of_separation_J_per_m2": "The energy to part the interface into two relaxed slabs, with the film still strained.", "shortest_distance_across_A": "The shortest distance between an atom of the substrate and one of the film.", "contact_potential_eV": "The film's work function less the substrate's, on the bare faces that join."}, "search": ["the learned potential PET-MAD, with D3's dispersion, relaxed 32 placings, and has a work of separation of 2.21 J/m² for this one", "ScGe ends, before relaxing and in one cell of its face, in ScGe, ScGe at 1.9 Å", "TiGa₃ ends, before relaxing and in one cell of its face, in TiGa₃, TiGa₃ at 2.3 Å"], "other_endings": [], "bonding": "shortest distance across 2.54 Å (Ti–Ge, the film's atom first); contacts within 1.17 times their covalent radii and 0.7 Å of both atoms' shortest: Ti–Ge 3.7 per nm² at 2.54–2.87 Å, Ga–Ge 6.2 per nm² at 2.60–2.80 Å, Ga–Sc 12.4 per nm² at 2.69–3.42 Å, Ti–Sc 2.5 per nm² at 2.97–3.05 Å", "structure": {"cell_A": [[-2.004, 5.032, 0.0], [-14.031, -5.032, 0.0], [0.0, 0.0, 38.4]], "symbols": "Sc Ge Sc Ge Sc Ge Sc Ge Sc Ge Sc Ge Sc Ge Sc Ge Sc Ge Sc Ge Sc Ge Sc Ge Sc Ge Sc Ge Sc Ge Sc Ge Sc Ge Sc Ge Sc Ge Sc Ge Sc Ge Sc Ge Sc Ge Sc Ge Sc Ge Sc Ge Sc Ge Sc Ge Ti Ga Ga Ga Ti Ga Ga Ga Ti Ga Ga Ga Ti Ga Ga Ga Ti Ga Ga Ga Ti Ga Ga Ga Ti Ga Ga Ga Ti Ga Ga Ga Ti Ga Ga Ga Ti Ga Ga Ga Ti Ga Ga Ga Ti Ga Ga Ga Ti Ga Ga Ga Ti Ga Ga Ga Ti Ga Ga Ga Ti Ga Ga Ga Ti Ga Ga Ga Ti Ga Ga Ga", "substrate_atoms": 56, "positions_from_the_learned_potential_A": [[-8.01, 1.41, 6.74], [-6.01, -0.6, 6.56], [-8.02, -1.3, 8.52], [-10.02, 0.95, 8.56], [-8.01, 1.4, 10.46], [-6.01, -0.88, 10.45], [-8.02, -1.37, 12.32], [-10.02, 0.9, 12.32], [-8.03, 1.38, 14.17], [-6.02, -0.91, 14.19], [-8.06, -1.37, 16.06], [-10.02, 0.92, 16.04], [-7.99, 1.43, 17.89], [-6.05, -0.8, 17.89], [-4.0, 1.41, 6.74], [-2.0, -0.6, 6.56], [-4.01, -1.3, 8.52], [-6.01, 0.95, 8.56], [-4.01, 1.4, 10.46], [-4.01, 4.15, 10.45], [-4.01, -1.37, 12.32], [-6.01, 0.9, 12.32], [-4.0, 1.37, 14.19], [-4.0, 4.11, 14.2], [-4.0, -1.39, 16.08], [-6.04, 0.91, 16.01], [-4.05, 1.31, 17.88], [-3.9, 4.08, 18.11], [-14.03, -3.63, 6.74], [-14.03, -0.6, 6.56], [-2.0, 3.73, 8.52], [-2.0, 0.95, 8.56], [-14.03, -3.63, 10.46], [-14.03, -0.88, 10.45], [-2.0, 3.66, 12.32], [-2.0, 0.9, 12.32], [-14.03, -3.67, 14.2], [-14.02, -0.9, 14.2], [-1.98, 3.61, 16.06], [-2.02, 0.85, 16.1], [-14.06, -3.72, 17.93], [-14.0, -0.84, 17.95], [-12.02, 1.41, 6.74], [-10.02, -0.6, 6.56], [-12.02, -1.3, 8.52], [-12.02, -4.09, 8.56], [-12.02, 1.4, 10.46], [-10.02, -0.88, 10.45], [-12.03, -1.37, 12.32], [-12.03, -4.13, 12.32], [-12.03, 1.38, 14.19], [-10.03, -0.9, 14.19], [-12.0, -1.39, 16.09], [-12.0, -4.14, 16.1], [-11.96, 1.31, 17.99], [-10.0, -0.71, 18.12], [-6.62, -0.89, 31.55], [-7.38, 1.7, 31.84], [-3.77, -1.2, 31.71], [-4.69, 1.19, 31.69], [-8.87, 1.22, 29.49], [-7.92, -1.32, 29.38], [-6.05, 0.81, 29.43], [-5.05, -1.74, 29.42], [-4.5, -0.09, 27.16], [-5.5, 2.43, 27.15], [-6.33, -2.17, 27.16], [-7.34, 0.32, 27.15], [-6.79, 1.96, 24.88], [-5.79, -0.55, 24.84], [-8.62, -0.12, 24.88], [-7.61, -2.66, 24.88], [-7.11, -1.02, 22.48], [-8.09, 1.49, 22.62], [-4.25, -1.42, 22.6], [-5.27, 1.09, 22.58], [-4.72, 2.82, 20.4], [-8.22, -1.6, 19.8], [-6.5, 0.63, 20.19], [-7.54, 3.04, 20.33], [-11.3, -2.57, 31.55], [-12.06, 0.02, 31.84], [-8.45, -2.88, 31.71], [-9.36, -0.49, 31.69], [-13.54, -0.46, 29.49], [-12.6, -3.0, 29.38], [-10.73, -0.87, 29.43], [-9.72, -3.41, 29.42], [-9.17, -1.76, 27.16], [-10.17, 0.75, 27.15], [-11.01, -3.85, 27.16], [-12.01, -1.35, 27.15], [-11.46, 0.28, 24.93], [-10.43, -2.21, 24.89], [-13.33, -1.8, 24.9], [-12.32, -4.32, 24.92], [-11.82, -2.63, 22.69], [-12.81, -0.12, 22.74], [-8.88, -3.1, 22.68], [-9.92, -0.64, 22.56], [-9.41, 0.96, 20.43], [-13.07, -3.02, 20.37], [-11.39, -0.91, 20.37], [-10.31, -3.43, 20.64], [-1.94, 0.78, 31.55], [-2.7, 3.38, 31.84], [-13.12, -4.55, 31.71], [-14.04, -2.17, 31.69], [-4.19, 2.9, 29.49], [-3.25, 0.36, 29.38], [-1.37, 2.49, 29.43], [-0.37, -0.06, 29.42], [-13.85, -3.44, 27.16], [-14.85, -0.92, 27.15], [-1.65, -0.5, 27.16], [-2.66, 2.0, 27.15], [-2.13, 3.65, 24.9], [-1.11, 1.14, 24.91], [-3.96, 1.55, 24.88], [-2.96, -0.99, 24.88], [-2.39, 0.65, 22.67], [-3.33, 3.19, 22.59], [-13.62, -4.72, 22.67], [-14.66, -2.27, 22.57], [-14.09, -0.49, 20.46], [-3.73, 0.29, 20.42], [-1.96, 2.39, 20.1], [-0.86, -0.13, 20.38]], "relaxed_positions_A": [[-8.01, 1.41, 6.74], [-6.01, -0.6, 6.56], [-8.02, -1.3, 8.52], [-10.02, 0.95, 8.56], [-8.01, 1.4, 10.46], [-6.01, -0.88, 10.45], [-8.02, -1.37, 12.32], [-10.02, 0.9, 12.32], [-8.04, 1.39, 14.18], [-6.02, -0.89, 14.21], [-8.06, -1.37, 16.1], [-10.02, 0.91, 16.07], [-8.01, 1.44, 17.91], [-6.05, -0.78, 17.91], [-4.0, 1.41, 6.74], [-2.0, -0.6, 6.56], [-4.01, -1.3, 8.52], [-6.01, 0.95, 8.56], [-4.01, 1.4, 10.46], [-4.01, 4.15, 10.45], [-4.01, -1.37, 12.32], [-6.01, 0.9, 12.32], [-4.0, 1.37, 14.2], [-4.0, 4.11, 14.21], [-4.0, -1.38, 16.1], [-6.04, 0.94, 16.03], [-4.05, 1.29, 17.91], [-3.87, 4.08, 18.13], [-14.03, -3.63, 6.74], [-14.03, -0.6, 6.56], [-2.0, 3.73, 8.52], [-2.0, 0.95, 8.56], [-14.03, -3.63, 10.46], [-14.03, -0.88, 10.45], [-2.0, 3.66, 12.32], [-2.0, 0.9, 12.32], [-14.03, -3.67, 14.22], [-14.01, -0.91, 14.2], [-1.98, 3.63, 16.07], [-2.03, 0.85, 16.12], [-14.06, -3.73, 17.96], [-13.98, -0.86, 17.97], [-12.02, 1.41, 6.74], [-10.02, -0.6, 6.56], [-12.02, -1.3, 8.52], [-12.02, -4.09, 8.56], [-12.02, 1.4, 10.46], [-10.02, -0.88, 10.45], [-12.03, -1.37, 12.32], [-12.03, -4.13, 12.32], [-12.03, 1.37, 14.21], [-10.03, -0.92, 14.2], [-11.98, -1.39, 16.12], [-12.0, -4.14, 16.14], [-11.96, 1.34, 18.03], [-10.01, -0.69, 18.17], [-6.66, -0.92, 31.62], [-7.42, 1.68, 31.9], [-3.8, -1.22, 31.78], [-4.72, 1.16, 31.76], [-8.9, 1.2, 29.55], [-7.96, -1.34, 29.44], [-6.09, 0.79, 29.5], [-5.08, -1.76, 29.49], [-4.53, -0.11, 27.22], [-5.53, 2.41, 27.22], [-6.37, -2.2, 27.23], [-7.37, 0.3, 27.22], [-6.82, 1.95, 24.94], [-5.83, -0.57, 24.9], [-8.64, -0.13, 24.94], [-7.62, -2.67, 24.95], [-7.13, -1.02, 22.48], [-8.09, 1.5, 22.65], [-4.25, -1.44, 22.68], [-5.27, 1.08, 22.63], [-4.73, 2.85, 20.44], [-8.22, -1.6, 19.81], [-6.49, 0.63, 20.2], [-7.52, 3.03, 20.37], [-11.33, -2.6, 31.62], [-12.09, -0.0, 31.9], [-8.48, -2.9, 31.78], [-9.4, -0.51, 31.76], [-13.58, -0.48, 29.55], [-12.64, -3.02, 29.44], [-10.76, -0.89, 29.5], [-9.76, -3.44, 29.49], [-9.21, -1.79, 27.22], [-10.21, 0.73, 27.22], [-11.04, -3.88, 27.23], [-12.05, -1.38, 27.22], [-11.48, 0.27, 24.99], [-10.46, -2.23, 24.95], [-13.34, -1.83, 24.96], [-12.33, -4.34, 24.97], [-11.8, -2.66, 22.72], [-12.8, -0.15, 22.79], [-8.88, -3.1, 22.74], [-9.92, -0.63, 22.63], [-9.43, 0.94, 20.46], [-12.99, -3.03, 20.35], [-11.35, -0.95, 20.45], [-10.26, -3.51, 20.7], [-1.98, 0.76, 31.62], [-2.74, 3.35, 31.9], [-13.16, -4.58, 31.78], [-14.08, -2.19, 31.76], [-4.23, 2.87, 29.55], [-3.28, 0.33, 29.44], [-1.41, 2.46, 29.5], [-0.4, -0.08, 29.49], [-13.89, -3.46, 27.22], [-14.89, -0.95, 27.22], [-1.69, -0.52, 27.23], [-2.69, 1.98, 27.22], [-2.15, 3.63, 24.97], [-1.14, 1.12, 24.96], [-3.99, 1.54, 24.94], [-2.98, -0.99, 24.94], [-2.4, 0.64, 22.71], [-3.34, 3.18, 22.64], [-13.62, -4.74, 22.73], [-14.64, -2.28, 22.63], [-14.09, -0.52, 20.49], [-3.72, 0.29, 20.45], [-1.94, 2.38, 20.2], [-0.85, -0.12, 20.42]], "largest_force_eV_per_A": 0.024}, "run_times": ["structure search with the learned potential PET-MAD and D3 (128 atoms): 142 s on 16 vCPUs (Intel Xeon).", "r²SCAN+rVV10 relaxation of a slab in our DFT code, 3 runs (56 to 128 atoms): 55 to 291 s each on 16 vCPUs (AMD EPYC).", "r²SCAN+rVV10 single point of a slab in our DFT code, 3 runs (56 to 128 atoms): 36 to 167 s each on 16 vCPUs (AMD EPYC)."]}